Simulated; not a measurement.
{"formula": "Rb2O", "space_group": "Fm-3m", "property": "an error bar on a formation energy", "method": {"name": "BEEF-vdW's ensemble, starting from the crystal as relaxed in r²SCAN+rVV10", "program": "VASP 6.6.1", "settings": {"compare": "elements"}, "run_in": "BEEF-vdW", "as_run": ["Energies in BEEF-vdW, by VASP. Each spread is one standard deviation over its ensemble of functionals, with the structures and densities held.", "The crystal was relaxed again in BEEF-vdW, and its volume grew by 12.6%."], "by_quantity": ["formation energy: BEEF-vdW, with its ensemble's spread"], "in_general": "The crystal, its elements and competing phases are relaxed in BEEF-vdW, which has an ensemble of variants (Wellendorff et al., 2012). All variants are GGAs with the same dispersion, so their spread misses shared errors. Of our 124 nonmagnetic compounds, 65% had a measured enthalpy within one spread. BEEF-vdW's formation enthalpies averaged 0.18 eV per atom too shallow for insulators, 0.12 for carbides, nitrides and borides, and about right for intermetallics. VASP gives the energies, their parts, forces and stresses, and ASE makes the ensemble's members from the parts. Our own scripts step the structures to their minima, take differences between phases, and work out the members' spread and shares."}, "notes": ["Energies in BEEF-vdW, by VASP. Each spread is one standard deviation over its ensemble of functionals, with the structures and densities held.", "It wasn't set against any competing phase."], "caution": "Some of these results are doubtful; see the notes after them.", "structure": {"cell": {"a": 6.691}, "sites": [["Rb", "8c", 0.25, 0.25, 0.25], ["O", "4a", 0, 0, 0]], "relaxed_in": "r²SCAN+rVV10", "starting_structure": "a measured one from the Crystallography Open Database"}, "values": {"formation_energy_in_BEEF-vdW_in_eV_per_atom": "-0.953 (relaxed again to a volume 13% larger than its ground state's)", "spread_of_the_formation_energy_over_BEEF-vdW's_ensemble_in_eV_per_atom": "0.269 (relaxed again to a volume 13% larger than its ground state's)"}, "notes_on_the_results": {"notes": ["The crystal was relaxed again in BEEF-vdW, and its volume grew by 12.6%.", "Formation energy: −0.953 eV per atom, with a spread of 0.269, from bcc Rb (space group Im-3m) and O₂ molecules.", "In BEEF-vdW the crystal relaxed again to a volume 13% larger than its ground state's. So a difference from a value for the ground state's structure may be partly the structure's."], "on_the_method": {"uncertainty_of_the_calculation": {"formation energy": "0.27 eV per atom"}}}, "run_times": {"this_calculation": ["VASP, BEEF-vdW single point, 2 runs (3 atoms): 16 s (4×4×4 k-mesh, light settings) and 17 s (6×6×6 k-mesh) on 16 vCPUs (AMD EPYC).", "The learned potential PET-OMat, finite-difference Hessian to precondition DFT's relaxation (3 atoms): 7 s on 4 vCPUs (Intel Xeon).", "VASP, BEEF-vdW relaxation (3 atoms, 4×4×4 k-mesh, 5 steps): 63 s on 16 vCPUs (AMD EPYC).", "VASP, BEEF-vdW single point with its error ensemble, 3 runs: from 21 s (3 atoms, 6×6×6 k-mesh) to 4.4 min (2 atoms, 1 k-point, spin-polarised) on 16 vCPUs (AMD EPYC), summing to 5.2 min.", "Together these used 1.8 vCPU-hours."]}}